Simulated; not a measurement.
{"formula": "PbO", "space_group": "Pbcm", "property": "point defect", "of": {"defect": "interstitial Pb"}, "method": {"name": "r²SCAN+rVV10 supercell at one k-point, searched from several starting structures in PBEsol, corrected for its size, and set against HSE06's band edges", "program": "VASP 6.6.1, with our DFT code for the band edges and the permittivity, and pydefect 0.10.1 for the correction", "known_error": "This sort of defect wasn't checked systematically, but donors' levels deeper than 0.1 eV were 0.4 eV from measured ones on average, and anion vacancies' 0.6 eV; formation energies were 0.5 eV off for Schottky and Frenkel pairs, nearly all in halides, and a like calculation of neutral oxygen vacancies was 0.8 eV off."}, "notes": ["Charges from +4 to 0 were calculated, in a supercell of 64 atoms whose images lie 11.1 Å apart. There, at one mean-value k-point, away from Γ, VASP relaxed 15 defect structures with PBEsol, and then, with r²SCAN+rVV10, the best at each charge that the defect held. A relaxation stops, often at its first step in the second functional, once it is predicted to gain under 4 meV more in the first or 8 meV in the second, and that gain is counted. One that runs out of steps may have up to 50 meV left. The size correction (after Kumagai and Oba) uses a static permittivity of 9 to over 200 by axis.", "The remaining notes are on the crystal's structure and ground state.", "The crystal's relaxation began in space group Pca2_1 with 8 atoms in the primitive cell, and ended within 0.03 Å of the higher symmetry of space group Pbcm.", "The gap in r²SCAN+rVV10 is typically 20 to 30% too narrow, by our tests.", "With spin–orbit coupling a gap in r²SCAN+rVV10 is usually too narrow, so it needn't be nearer the real one than the gap without."], "caution": "Some of these results are doubtful; see the notes after them.", "values": {"host_band_gap_eV": 2.96, "stable_charges": [4, 3, 2, 1, 0], "further_charges_may_be_stable": true, "transition_levels": [{"charges": "+4/+3", "above_valence_band_eV": 0.48, "below_conduction_band_eV": 2.48}, {"charges": "+3/+2", "above_valence_band_eV": 0.6, "below_conduction_band_eV": 2.36}, {"charges": "+2/+1", "above_valence_band_eV": 2.06, "below_conduction_band_eV": 0.89}, {"charges": "+1/0", "above_valence_band_eV": 2.13, "below_conduction_band_eV": 0.83}], "formation_energy_with_fermi_level_at_valence_band_top_eV": {"+4": -1.42, "+3": -0.94, "+2": -0.35, "+1": 1.71, "0": 3.85}, "formation_energy_with_fermi_level_in_mid_gap_eV": 2.61, "growth_for_these_energies": {"favours_the_defect": "most", "chemical_potentials_from_elements_at_0_K_eV": {"Pb": 0.0}, "in_equilibrium_with": ["elemental Pb"]}, "opposite_growth": {"chemical_potentials_from_elements_at_0_K_eV": {"Pb": -1.43}, "in_equilibrium_with": ["O₂ gas at 1000 K and 1 bar"], "adds_to_formation_energy_eV": 1.43}, "unpaired_electrons": {"+4": 0, "+3": 1, "+2": 0, "+1": 1, "0": 0}, "capture_of_a_carrier": {"charge_before": 1, "captures": "hole", "zero_phonon_line_eV": 2.06, "relaxation_energy_eV": 0.52, "mean_phonon_energy_meV": null, "huang_rhys_factor": null, "classical_barrier_to_nonradiative_capture_eV": null, "emission_peak_if_radiative_eV": 1.54, "emission_width_at_300_K_eV": 0.41}}, "structure": {"cell": {"a": 5.93, "b": 5.508, "c": 4.706}, "sites": [["Pb", "4d", 0.2298, 0.0109, 0.25], ["O", "4d", 0.1329, 0.407, 0.25]], "relaxed_in": "r²SCAN+rVV10", "starting_structure": "a calculated one from the Materials Project"}, "ground_state": {"method": "r²SCAN+rVV10", "program": "our DFT code", "energy_above_hull_meV_per_atom": 0, "magnetic_order": "none"}, "notes_on_the_results": {"notes": ["Aligned by the mean electrostatic potential, HSE06's valence-band top lies 0.39 eV below r²SCAN+rVV10's, and its conduction-band bottom 0.15 eV above r²SCAN+rVV10's, whose gap is 2.42 eV with the supercell's settings. These values leave out spin–orbit coupling, which narrows the ground state's gap by 0.12 eV. Unless it is said below, a deep level stays put while those edges move, so its depth changes by that edge's shift.", "At a charge of +2, it has 1 O at 2.31 Å, and one Pb atom has moved 0.8 Å away from it. At a charge of +1, with one unpaired electron and 50% of the atoms' spin on three Pb, it has 4 O at 2.33 to 2.38 Å, and 2 Pb atoms have moved 1.1 to 1.2 Å away from it. At a charge of +3, with one unpaired electron, it has 2 O at 2.22 to 2.31 Å, and one Pb atom has moved 0.9 Å away from it. At a charge of +4, it has 2 O at 2.19 to 2.26 Å, and one Pb atom has moved 0.9 Å away from it. At a charge of 0, it has 4 O at 2.37 to 2.52 Å, and 2 Pb atoms have moved 1.2 Å away from it.", "At a charge of +1 the defect can capture a hole from the valence-band top, which frees 2.06 eV. The atoms then rearrange, by 42.0 amu^½ Å in mass-weighted distance, and give 0.52 eV to phonons, so the emission peaks at 1.54 eV. Of that relaxation, 0.23 eV is the correction for the cell's size, mostly for the ions' polarisation beyond it. The motion and its forces are only those within the cell. An atom moves by 1.5 Å or more, so that distance is too long if a like site lies nearer. By the forces that set off that motion, the phonons' mean energy is 30 meV, and so the Huang–Rhys factor is 17. That makes the band 0.29 eV wide at half its height in the cold, and 0.41 eV at 300 K. The two states' parabolas cross 1.1 eV up, which is the classical barrier to capture without light. Any error in HSE06's gap passes into these energies. One pair of parabolas doesn't describe so long a move, so the phonons' energy, the Huang–Rhys factor and the barrier can't be trusted. The hole is taken from its band's edge, though by this method it first traps itself in this crystal, by perhaps 0.27 eV, which would lower the zero-phonon line by as much. In our tests in GaN, this method's emission peaks were 0.15 to 0.9 eV too low.", "No run was made at a negative charge, since the search stops where PBEsol shows no level of the defect's own for more electrons, so such a state isn't ruled out.", "O₂ is taken as no richer than at 1000 K and 1 bar, and all else is at 0 K. With the Fermi level less than 0.36 eV above the valence-band top its energy is below zero, so it would form until it had pushed the Fermi level back.", "The size correction reaches 1.5 eV, so the energy at a charge of +4 is less sure. The charges +3 and +1 are stable by 0.06 eV at most, which is within this method's error, so they may not all be stable. Each charge's spin was chosen at a k-point that splits degenerate levels, and in PBEsol unless another came close there, so a higher one may be the true one. Only the nearest neighbours are listed, so longer bonds may be left out. In such a compound of Pb, HSE06's gap may be too wide as well as too narrow, and the levels' depths err with it. The edges' error also passes into the formation energies of charged states, and of those with a shallow or localised carrier."]}, "run_times": {"this_property": ["Our DFT code, r²SCAN single point, 2 runs (8 atoms): 5 s (72 k-points) and 8 s (240 k-points) on 4 vCPUs (AMD EPYC 9R45).", "Our DFT code, r²SCAN single point with band energies, 4 runs (8 atoms): from 6 s (72 k-points, bands at 15 k-points) to 11 s (72 k-points, bands at 91 k-points) on 4 vCPUs, summing to 37 s.", "Our DFT code, r²SCAN single point with band energies (8 atoms, 72 k-points, bands at 49 k-points): 4 s on 16 vCPUs (AMD EPYC).", "Our DFT code, HSE06 single point with band energies (8 atoms, 64 k-points, bands at 5 k-points): 53 s on 16 vCPUs (AMD EPYC).", "Our DFT code, r²SCAN DFPT Γ-point phonons, permittivity and Born charges with their ground state (8 atoms, 96 k-points, further k-points of its own for the field's response): 1.8 min on 4 vCPUs (Intel Xeon Platinum 8375C).", "Our DFT code, r²SCAN DFPT Γ-point phonons with their ground state (8 atoms, 384 k-points): 72 s on 4 vCPUs (AMD EPYC 9R45).", "pydefect, finite-size charge corrections, 19 runs: 2 to 4 s each on 4 vCPUs (AMD EPYC), summing to 61 s.", "Its runs, timed or not, include those on the perfect crystal, and any on an element, but not those behind its hull of competing phases."]}}